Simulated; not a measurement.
{"formula": "Ba3AgSb2O9", "space_group": "P-3m1", "property": "Mössbauer parameters", "of": {"nucleus": "121Sb"}, "method": {"name": "r²SCAN", "program": "dft", "known_error": "In our tests its isomer shifts missed 16 measured ones by 0.5 mm/s on average, and its quadrupole couplings missed 83 measured ones of various elements, three of them Sb's, by 10% in the median."}, "notes": ["The parameters are for atoms at rest. Velocities are for the γ ray of 37.13 keV. The coupling is eQVzz, for the ground level's tabulated quadrupole moment Q of −543 mb (Stone, IAEA, INDC(NDS)-0833, 2021).", "The hyperfine field rests on the calculated magnetic order, leaves out its orbital and dipolar parts, and isn't given as a value. At Sb in Pd₂MnSb it was 15% too large (Phys. Rev. C 13, OSTI 7362589).", "The isomer shift is against InSb, from the density at the nucleus by a straight line that is fitted to the measured shifts of 16 sites. In our tests that line put InSb itself at +0.47 mm/s, and not at zero. How well it ranks similar crystals hasn't been tested.", "Spin–orbit coupling is left out, which can move the gradients at and beside Sb. In our tests it moved some heavy elements' by next to nothing, and Bi's in Bi₂Se₃ by over half.", "The gradients are those of the magnetic state, whose order, uneven filling of the orbitals or slight distortion can give a site a gradient or an asymmetry that the structure's symmetry forbids.", "The remaining notes are on the crystal's structure and ground state.", "Without a U, r²SCAN can turn an insulating oxide or halide with moments into a metal.", "r²SCAN can give a metal moments that are too large, or that the real one lacks, and can choose the wrong order."], "caution": "The crystal's structure or ground state is in some doubt; see the notes after the results.", "structure": {"cell": {"a": 5.859, "c": 7.264}, "sites": [["Ag", "1a", 0, 0, 0], ["Ba", "1b", 0, 0, 0.5], ["Ba", "2d", "1/3", "2/3", 0.1516], ["Sb", "2d", "1/3", "2/3", 0.6636], ["O", "3f", 0.5, 0, 0.5], ["O", "6i", 0.175, 0.825, 0.8147]], "relaxed_in": "r²SCAN", "starting_structure": "a calculated one from the Alexandria database"}, "values": {"sites": {"Sb": {"isomer_shift_mm_per_s": 6.95, "quadrupole_coupling_mm_per_s": -2.01, "Vzz_1e21_V_per_m2": 4.58, "asymmetry": 0, "Vzz_axis": "along c", "contact_hyperfine_field_T": null}}}, "ground_state": {"method": "r²SCAN", "program": "dft", "energy_above_hull_meV_per_atom": 24, "magnetic_order": "antiferromagnetic", "kind_of_order_is_decided_in_this_method": false}, "notes_on_the_results": {"notes": ["At Sb the calculation gives a contact hyperfine field of size 18.0 T.", "By Löwdin's projections, Sb's valence shell holds 0.98 s and 1.78 p electrons, of which the p orbital along the axis of Vzz holds 0.59 electrons, and the two across it 0.60 each on average. These counts move charge from anions to cations, so they compare only between sites with like neighbours, and to about 0.03 electron. In our tests an imbalance of under 0.2 electron followed the gradient poorly. In a few test crystals an s electron was worth about −19 mm/s of shift, and a p electron +1.", "The remaining notes are on the crystal's structure and ground state.", "The magnetic order is undecided, since the lowest states are too close to rank with confidence.", "The Ag ions lie on a symmetry axis and, by a rough count from the net moment, may have their d level partly filled, and no run started from a Jahn–Teller distortion that alternates from ion to ion. So r²SCAN could have missed a gap that needs such a distortion, or an order of the orbitals or charges."]}, "run_times": {"this_property": ["r²SCAN single point with electric field gradients, 2 runs (30 atoms, spin-polarised): 24 s (144 k-points) and 27 s (243 k-points) on 16 vCPUs (AMD EPYC).", "r²SCAN single point (30 atoms, 243 k-points, spin-polarised): 42 s on 16 vCPUs (AMD EPYC).", "Together these used 25 vCPU-minutes."]}}